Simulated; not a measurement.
{"formula": "C10H14N4S2", "space_group": "P2_1/c", "property": "relaxed structure and formation energy", "method": {"name": "r²SCAN+rVV10", "program": "dft", "known_error": "On molecular and organic crystals with hydrogen in our tests, none with a Hubbard U, it put 14 formation energies 0.1 eV per atom below their measured enthalpies, and made volumes 5% too small, on average. Its competing phases and elements may have used any of our builds. Put on one zero, their energies agreed within 0.13 meV per atom in nine of ten, but about one magnetic run in fifty ended in another state."}, "notes": ["The hull is built from a list of measured and predicted phases of these elements, in the same method. Most of those were relaxed by a learned potential and then loosely by DFT, which in a few left the potential's cell as it was.", "The formation energy leaves out zero-point energy, which matters with so much hydrogen.", "The cohesive energy is relative to free atoms, and not to free molecules.", "An organic compound can lie far above the hull and still keep, since its bonds change only over high barriers.", "The groups are judged by their atoms' distances, and leave out bonds to metals.", "A label such as C1 counts that element's sites, in the structure's order.", "The formation energy is relative to graphite, H₂ molecules, N₂ molecules and orthorhombic S₈.", "Our list of phases has no other structure of this formula, so none was compared.", "In a crystal of molecules, the gap in r²SCAN+rVV10 was typically 35 to 45% narrower than by G₀W₀ in our tests."], "structure": {"cell": {"a": 4.529, "b": 19.236, "c": 6.895, "beta": 105.05}, "sites": [["C", "4e", 0.0407, 0.1197, 0.3996], ["C", "4e", 0.1727, 0.6238, 0.4341], ["C", "4e", 0.1891, 0.5725, 0.143], ["C", "4e", 0.2546, 0.2067, 0.2011], ["C", "4e", 0.4354, 0.0314, 0.0426], ["H", "4e", 0.1451, 0.2568, 0.2091], ["H", "4e", 0.1975, 0.1337, 0.5407], ["H", "4e", 0.273, 0.5382, 0.0461], ["H", "4e", 0.3111, 0.2017, 0.0575], ["H", "4e", 0.2888, 0.0621, 0.9217], ["H", "4e", 0.3032, 0.0141, 0.1455], ["H", "4e", 0.4615, 0.203, 0.3238], ["N", "4e", 0.05, 0.1506, 0.2205], ["N", "4e", 0.3198, 0.5755, 0.3473], ["S", "4e", 0.247, 0.6438, 0.6794]], "relaxed_in": "r²SCAN+rVV10", "before_relaxation": {"source": "a measured one from the Crystallography Open Database", "space_group": "P2_1/c", "cell": {"a": 4.667, "b": 19.72, "c": 7.037, "beta": 107.08}, "sites": [["C", "4e", 0.022, 0.1196, 0.399], ["C", "4e", 0.1855, 0.6223, 0.4308], ["C", "4e", 0.1936, 0.5731, 0.1452], ["C", "4e", 0.2262, 0.2054, 0.2078], ["C", "4e", 0.4371, 0.0306, 0.039], ["H", "4e", 0.1246, 0.2477, 0.2067], ["H", "4e", 0.1459, 0.1299, 0.5254], ["H", "4e", 0.2471, 0.5447, 0.0555], ["H", "4e", 0.2796, 0.2007, 0.0867], ["H", "4e", 0.3071, 0.0557, 0.9285], ["H", "4e", 0.3183, 0.0157, 0.1235], ["H", "4e", 0.4042, 0.2042, 0.319], ["N", "4e", 0.0288, 0.1497, 0.2244], ["N", "4e", 0.3236, 0.5745, 0.3485], ["S", "4e", 0.2613, 0.6418, 0.6728]]}}, "values": {"formation_energy_eV_per_atom": -0.067, "energy_above_hull_meV_per_atom": 176, "cohesive_energy_eV_per_atom": 4.57, "band_gap_eV": 3.52, "gap_is_direct": false, "least_direct_gap_eV": 3.67, "density_g_per_cm3": 1.46, "volume_Å3_per_atom": 9.67, "magnetic_order": "none", "covalent_groups_of_non_metals_per_formula_unit": {"C10H14N4S2": 1}, "dimensions_of_bonding": 0, "is_polar": false, "nearest_neighbours_Å": {"C–H": 1.08, "C–N": 1.36, "C–S": 1.68}, "neighbours": {"C1 and C3": "1 H at 1.08 Å, 1 C at 1.35 Å and 1 N at 1.38 Å (C–C–N 107°)", "C2": "2 N at 1.36 and 1.37 Å (105° apart) and 1 S at 1.68 Å", "C4": "3 H at 1.09 Å and 1 N at 1.45 Å", "C5": "2 H at 1.09 Å (109° apart), 1 N at 1.44 Å and 1 C at 1.53 Å (N–C–C 110°)", "H1, H2, H3, H4, H5, H6 and H7": "1 C at 1.08 to 1.09 Å", "N1 and N2": "3 C at 1.36 to 1.45 Å", "S": "1 C at 1.68 Å"}, "lowest_mixture_of_other_formulas": [{"formula": "(NH4)2S", "space_group": "Fm-3m", "share_of_atoms": 0.581, "formation_energy_eV_per_atom": -0.377, "structure_is_from": "OQMD"}, {"formula": "C", "share_of_atoms": 0.322}, {"formula": "C3H6N6", "space_group": "P2_1/c", "share_of_atoms": 0.056, "formation_energy_eV_per_atom": -0.23}, {"formula": "(NH4)2S5", "space_group": "P2_1/c", "share_of_atoms": 0.042, "formation_energy_eV_per_atom": -0.3, "structure_is_from": "the Materials Project"}], "energy_above_that_mixture_meV_per_atom": 176}, "measured": ["Measured at 288 K: a = 4.667 Å, b = 19.720 Å, c = 7.037 Å and β = 107.08° (Acta Crystallographica E, 2003; COD 2202112). The relaxed volume is 6.3% smaller. In the measured cell, the relaxed fractional coordinates put every atom but H within 0.16 Å of its measured place, and every H within 0.29 Å. A measured place of H is often rough, above all where it was found with X-rays, which hardly see H and put it too near the atom that it is bonded to."], "notes_on_the_results": {"notes": ["DFT reaches this structure both by itself and after a learned potential has taken the relaxation's first steps. No distortion of lower symmetry was looked for, except any that an order of spins or orbitals brings, so the crystal may be unstable against one.", "Its volume ends 6% smaller than in the measured structure from which it began. The calculation leaves out thermal and zero-point expansion.", "The strongest bonds, judged by their lengths, form separate C₁₀H₁₄N₄S₂ groups, and the shortest contact between those is H–H at 2.45 Å. Between atoms other than H it is C–N at 3.24 Å.", "No moments survive from a start with parallel spins.", "The band gap is indirect, from Γ to the zone-boundary point k = (0.5, 0, 0). The least direct gap lies at a point near k = (0.03, 0, 0.06). Here k is in the reciprocal axes of the conventional cell."]}, "run_times": {"relaxation_and_ground_state": ["The learned potential PET-MAD, first guess at the structure, which DFT may not use (60 atoms): 24 s on 4 vCPUs (AMD EPYC).", "r²SCAN+rVV10 single point, 2 runs (60 atoms, 20 k-points, spin-polarised): 19 to 24 s each on 16 vCPUs (Intel Xeon).", "r²SCAN+rVV10 relaxation, 4 runs (60 atoms): from 14 s (12 k-points, 6 steps) to 41 s (20 k-points, 13 steps) on 16 vCPUs (Intel Xeon), summing to 1.7 min.", "r²SCAN+rVV10 single point with band energies, 3 runs (60 atoms, 20 k-points): from 16 s (bands at 30 k-points) to 40 s (bands at 61 k-points) on 16 vCPUs (Intel Xeon), summing to 75 s.", "Together these used 60 vCPU-minutes."]}}